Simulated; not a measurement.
{"formula": "BiMgTi(PO4)3", "space_group": "R3c", "property": "Bader charges", "method": {"name": "r²SCAN, with Bader's analysis of the density", "program": "our DFT code", "known_error": "In our tests on over 100 crystals, our DFT code's and VASP's mean charges of an element differed by 0.01 e in the median, and by about 0.3 e at most, in perchlorates, where our DFT code's match a calculation with all the electrons."}, "notes": ["Sites are numbered by element in the order of the structure's list, and are given only where an element's atoms differ by 0.05 e or more.", "A Bader charge is not an oxidation state: in a salt it's usually smaller, and in an alloy it also counts how the atoms share the space.", "Our own script averages the atoms' charges, and gives any maximum of the density on a bond between two like atoms of a non-metal or metalloid to those atoms.", "The values leave out spin–orbit coupling."], "structure": {"cell": {"a": 8.891, "c": 19.539}, "sites": [["Bi", "6a", 0, 0, -0.0018], ["Mg", "6a", 0, 0, 0.1604], ["Ti", "6a", 0, 0, 0.3161], ["P", "18b", 0.0063, 0.3226, 0.4192], ["O", "18b", 0.0075, 0.1907, 0.3649], ["O", "18b", 0.014, 0.2621, 0.4901], ["O", "18b", 0.1625, 0.4919, 0.7509], ["O", "18b", 0.1661, 0.0033, 0.7387]], "relaxed_in": "r²SCAN", "starting_structure": "a calculated one from the Materials Project"}, "values": {"mean_charges_e": {"Bi": 2.12, "Mg": 1.79, "Ti": 2.42, "P": 3.88, "O": -1.5}, "charges_of_unlike_sites_e": {"O1": -1.42, "O2": -1.51, "O3": -1.54, "O4": -1.53}, "mean_basin_volumes_Å3": {"Bi": 17.2, "Mg": 5.1, "Ti": 7.3, "P": 2.9, "O": 15.1}}, "ground_state": {"method": "r²SCAN", "program": "our DFT code", "energy_above_hull_meV_per_atom": 102, "magnetic_order": "none"}, "notes_on_the_results": {"notes": ["The remaining notes are on the crystal's structure and ground state.", "Without spin–orbit coupling, a wide gap in r²SCAN of an oxide of Bi is typically within about 10% of the measured edge of absorption."]}, "run_times": {"this_property": ["Our DFT code, r²SCAN single point with Bader charges (36 atoms, 108 k-points): 39 s on 16 vCPUs (AMD EPYC)."]}}